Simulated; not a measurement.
{"formula": "MnFeRuGa", "space_group": "Cm", "property": "relaxed structure and formation energy", "method": {"name": "r²SCAN", "program": "dft", "known_error": "On magnetic metals in our tests, it missed measured formation enthalpies by 0.08 eV per atom and volumes by 2% on average. Its competing phases and elements may have used any of our builds. Put on one zero, their energies agreed within 0.13 meV per atom in nine of ten, but about one magnetic run in fifty ended in another state."}, "notes": ["A learned potential took the relaxation's first steps, and DFT finished it. No distortion of lower symmetry was looked for, except any that an order of spins or orbitals brings, so the crystal may be unstable against one.", "The hull is built from a list of measured and predicted phases of these elements, in the same method. Most of those were relaxed by a learned potential and then loosely by DFT, which in a few left the potential's cell as it was.", "In our tests the cohesive energies of 22 transition metals missed by 0.4 eV per atom on average, and a compound carries its elements' errors in proportion.", "The states at the Fermi level are averaged over about 0.1 eV.", "A label such as Mn1 counts that element's sites, in the structure's order.", "Our list of phases has no other structure of this formula, so none was compared.", "r²SCAN puts the magnetic metals Cr, Fe and Co too low in energy beside many of their compounds, so one that has been made can seem unstable, most of all where that element is among its competing phases. In our tests, the formation energies of CoSb, Co₂P, Zr₂Co, HfCo₂, FeGe, FeSi and Cr₃Si lay about 0.1 to 0.2 eV per atom above measured ones, but those of Pt's alloys with Cr or Fe (CrPt₃, FePt, FePt₃ and Fe₃Pt) lay about as far below.", "r²SCAN can give a metal moments that are too large, or that the real one lacks, and can choose the wrong order."], "structure": {"cell": {"a": 7.717, "b": 3.99, "c": 7.732, "beta": 117.65}, "sites": [["Mn", "2a", 0, 0, 0], ["Mn", "2a", 0.4949, 0, 0.4996], ["Fe", "2a", 0.1261, 0, 0.3766], ["Fe", "2a", 0.6191, 0, 0.8744], ["Ru", "2a", 0.3747, 0, 0.122], ["Ru", "2a", 0.8689, 0, 0.627], ["Ga", "2a", 0.2415, 0, 0.7477], ["Ga", "2a", 0.7541, 0, 0.2518]], "relaxed_in": "r²SCAN", "before_relaxation": {"source": "a calculated one from the Open Quantum Materials Database", "space_group": "F-43m", "cell": {"a": 5.866}, "sites": [["Mn", "4a", 0, 0, 0], ["Fe", "4c", 0.25, 0.25, 0.25], ["Ru", "4d", 0.75, 0.75, 0.75], ["Ga", "4b", 0.5, 0.5, 0.5]]}}, "values": {"formation_energy_eV_per_atom": -0.166, "energy_above_hull_meV_per_atom": 85, "cohesive_energy_eV_per_atom": 4.42, "band_gap_eV": 0.0, "states_at_fermi_level_per_eV_per_atom": 0.41, "unenhanced_sommerfeld_coefficient_mJ_per_K2_per_mol_of_atoms": 0.98, "density_g_per_cm3": 8.87, "volume_Å3_per_atom": 13.18, "magnetic_order": "antiferromagnetic", "kind_of_order_is_decided_in_this_method": true, "net_moment_μB_per_formula_unit": 0.0, "dimensions_of_bonding": 3, "is_polar": true, "nearest_neighbours_Å": {"Mn–Fe": 2.55, "Fe–Ga": 2.57, "Mn–Ru": 2.58}, "neighbours": {"Mn1 and Mn2": "4 Fe at 2.55 to 2.63 Å, 4 Ru at 2.58 to 2.62 Å and 4 Ga at 2.79 to 2.86 Å", "Fe1 and Fe2": "4 Mn at 2.55 to 2.63 Å, 4 Ga at 2.57 to 2.61 Å and 4 Ru at 2.81 to 2.84 Å", "Ru1 and Ru2": "4 Mn at 2.58 to 2.62 Å, 4 Ga at 2.58 to 2.62 Å and 4 Fe at 2.81 to 2.84 Å", "Ga1 and Ga2": "4 Ru at 2.58 to 2.62 Å, 4 Fe at 2.57 to 2.61 Å and 4 Mn at 2.79 to 2.86 Å"}, "shortest_distances_of_other_pairs_Å": {"Ga–Ga": 3.93, "Fe–Fe": 3.96, "Mn–Mn": 3.98, "Ru–Ru": 3.99}, "lowest_mixture_of_other_formulas": [{"formula": "Mn2RuGa", "space_group": "F-43m", "share_of_atoms": 0.36, "formation_energy_eV_per_atom": -0.288, "structure_is_from": "our own calculations"}, {"formula": "Fe5Ga", "space_group": "C2/m", "share_of_atoms": 0.3, "formation_energy_eV_per_atom": -0.09, "structure_is_by_analogy": true}, {"formula": "Ru2MnGa", "space_group": "Fm-3m", "share_of_atoms": 0.28, "formation_energy_eV_per_atom": -0.337, "structure_is_from": "the Materials Project"}, {"formula": "RuGa2", "space_group": "Fddd", "share_of_atoms": 0.06, "formation_energy_eV_per_atom": -0.439, "structure_is_from": "the Materials Project"}], "energy_above_that_mixture_meV_per_atom": 85}, "notes_on_the_results": {"notes": ["The crystal's relaxation began in space group F-43m with 4 atoms in the primitive cell, and didn't keep that symmetry.", "The formation energy is relative to antiferromagnetic δ-Mn (lower in r²SCAN than its usual form), ferromagnetic bcc Fe, hcp Ru and α-Ga."]}, "run_times": {"relaxation_and_ground_state": ["The learned potential PET-OMat, first guess at the structure, which DFT may not use (4 atoms): 11 s on 4 vCPUs (AMD EPYC).", "r²SCAN single point, 5 runs (spin-polarised): from 7 s (4 atoms, 1,024 k-points, light settings) to 24 s (8 atoms, 512 k-points, light settings) on 4 vCPUs (AMD EPYC), summing to 68 s.", "r²SCAN single point, 12 runs (spin-polarised): from 10 s (16 atoms, 256 k-points, light settings) to 84 s (16 atoms, 1,024 k-points) on 16 vCPUs (AMD EPYC), summing to 6.1 min.", "r²SCAN relaxation (4 atoms, 9×9×9 k-mesh, spin-polarised, 6 steps): 60 s on 4 vCPUs (AMD EPYC).", "r²SCAN relaxation (4 atoms, 16×16×16 k-mesh, spin-polarised, 3 steps): 37 s on 16 vCPUs (AMD EPYC).", "r²SCAN single point, 2 runs (spin-polarised, light settings): 16 s (4 atoms, 1,024 k-points) and 77 s (16 atoms, 256 k-points) on 4 vCPUs (AMD EPYC).", "r²SCAN relaxation, 4 runs (spin-polarised): from 12 s (8 atoms, 392 k-points, 5 steps) to 1.7 min (16 atoms, 180 k-points, 11 steps) on 16 vCPUs (AMD EPYC), summing to 3.8 min.", "r²SCAN single point with band energies (16 atoms, 1,024 k-points, bands at 324 k-points, spin-polarised): 2.4 min on 16 vCPUs (AMD EPYC).", "Together these used 3.7 vCPU-hours."]}}